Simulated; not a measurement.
{"formula": "Ca3S2Cl2", "space_group": "C2/m", "property": "relaxed structure and formation energy", "method": {"name": "r²SCAN+rVV10", "program": "dft"}, "notes": ["A learned potential took the relaxation's first steps, and DFT finished it. No distortion of lower symmetry was looked for, except any that an order of spins or orbitals brings, so the crystal may be unstable against one.", "The hull is built from a list of measured and predicted phases of these elements, in the same method. Most of those were relaxed by a learned potential and then loosely by DFT, which in a few left the potential's cell as it was.", "A label such as Ca1 counts that element's sites, in the structure's order.", "The formation energy is relative to fcc Ca, orthorhombic S₈ and Cl₂ molecules.", "Our list of phases has no other structure of this formula, so none was compared.", "The gap in r²SCAN+rVV10 is typically 20 to 30% too narrow, by our tests."], "structure": {"cell": {"a": 13.365, "b": 3.983, "c": 7.075, "beta": 102.65}, "sites": [["Ca", "2a", 0, 0, 0], ["Ca", "4i", 0.2322, 0, 0.7585], ["S", "4i", 0.377, 0, 0.1091], ["Cl", "4i", 0.1445, 0, 0.3612]], "relaxed_in": "r²SCAN+rVV10", "before_relaxation": {"source": "a calculated one from the Alexandria database", "space_group": "C2/m", "cell": {"a": 13.535, "b": 4.015, "c": 7.183, "beta": 102.5}, "sites": [["Ca", "2a", 0, 0, 0], ["Ca", "4i", 0.2314, 0, 0.76], ["S", "4i", 0.3761, 0, 0.1044], ["Cl", "4i", 0.1464, 0, 0.3605]]}}, "values": {"formation_energy_eV_per_atom": -2.559, "energy_above_hull_meV_per_atom": 64, "cohesive_energy_eV_per_atom": 4.76, "band_gap_eV": 3.57, "gap_is_direct": false, "least_direct_gap_eV": 3.82, "density_g_per_cm3": 2.31, "volume_Å3_per_atom": 26.25, "magnetic_order": "none", "dimensions_of_bonding": 3, "is_polar": false, "nearest_neighbours_Å": {"Ca–S": 2.75, "Ca–Cl": 2.8}, "neighbours": {"Ca1": "4 S at 2.80 Å and 2 Cl at 2.85 Å [CaS₄Cl₂ octahedron, angles 86 to 94°]", "Ca2": "3 S (2 at 2.75 and 1 at 2.79 Å) and 3 Cl (1 at 2.80 and 2 at 2.83 Å) [CaS₃Cl₃ octahedron, angles 81 to 102°]", "S": "5 Ca (2 at 2.75, 1 at 2.79 and 2 at 2.80 Å)", "Cl": "4 Ca (1 at 2.80, 2 at 2.83 and 1 at 2.85 Å)"}, "shortest_distances_of_other_pairs_Å": {"Ca–Ca": 3.86}, "lowest_mixture_of_other_formulas": [{"formula": "CaS", "space_group": "Fm-3m", "share_of_atoms": 0.571, "formation_energy_eV_per_atom": -2.485, "structure_is_from": "the Materials Project"}, {"formula": "CaCl2", "space_group": "Pbca", "share_of_atoms": 0.429, "formation_energy_eV_per_atom": -2.808, "structure_is_by_analogy": true}], "energy_above_that_mixture_meV_per_atom": 64}, "notes_on_the_results": {"notes": ["Through its 4 S and 2 Cl, Ca1 shares edges with 8 Ca, and corners with 6 Ca (Ca–S/Cl–Ca 163 to 176°). Through its 3 S and 3 Cl, Ca2 shares edges with 9 Ca, and corners with 3 Ca (Ca–S/Cl–Ca 163 to 176°).", "The CaCl₂ in the mixture lies 10 meV per atom below a measured form, which is in space group Pnnm (COD 1011280).", "No moments survive from a start with parallel spins.", "The band gap is indirect, from Γ to the zone-boundary point k = (1, 0, 0). The least direct gap lies at the zone-boundary point k = (1, 0, 0). Here k is in the reciprocal axes of the conventional cell."], "on_the_method": {"known_error": "On compounds with a large volume per atom in our tests, it missed measured formation enthalpies by 0.06 eV per atom and volumes by 1.7% on average. Its competing phases and elements may have used any of our builds. Put on one zero, their energies agreed within 0.13 meV per atom in nine of ten, but about one magnetic run in fifty ended in another state."}}, "run_times": {"relaxation_and_ground_state": ["The learned potential PET-MAD, first guess at the structure, which DFT may not use (7 atoms): 12 s on 4 vCPUs (AMD EPYC).", "r²SCAN+rVV10 single point, 2 runs (7 atoms): 13 s (225 k-points) and 16 s (60 k-points, spin-polarised) on 4 vCPUs (Intel Xeon).", "r²SCAN+rVV10 relaxation (7 atoms, 60 k-points, 5 steps): 16 s on 4 vCPUs (Intel Xeon).", "r²SCAN+rVV10 single point with band energies (7 atoms, 60 k-points, bands at 103 k-points): 13 s on 16 vCPUs (Intel Xeon).", "r²SCAN+rVV10 single point with band energies, 2 runs (7 atoms, 60 k-points): 9 s (bands at 26 k-points) and 10 s (bands at 11 k-points) on 4 vCPUs (Intel Xeon).", "Together these used 8.5 vCPU-minutes."]}}